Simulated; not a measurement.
{"formula": "NdRu3B2", "space_group": "P6/mmm", "property": "Mössbauer parameters", "of": {"nucleus": "99Ru"}, "method": {"name": "r²SCAN", "program": "our DFT code", "known_error": "In our tests its isomer shifts missed 11 measured ones by 0.06 mm/s on average, of a range of 1.9."}, "notes": ["The parameters are for atoms at rest. Velocities are for the γ ray of 89.4 keV. The coupling is eQVzz, for the excited level's tabulated quadrupole moment Q of +231 mb (Stone, IAEA, INDC(NDS)-0833, 2021).", "The isomer shift is against Ru metal, from the density at the nucleus by a straight line that is fitted to the measured shifts of 11 sites. Four of those are complex ions, which we calculated in salts of our own choice. We haven't compared this nucleus's calculated couplings with measured ones. Any hyperfine field from the 4f moments of Nd is left out.", "Where the asymmetry is near 1, the signs and Vzz's axis say little.", "The remaining notes are on the crystal's structure and ground state.", "Nd is calculated as trivalent, with its 4f electrons held in the core, so their moment and levels are left out. Its PAW file is pslibrary's, regenerated with an added f projector that was set by agreement with VASP."], "structure": {"cell": {"a": 5.538, "c": 3.029}, "sites": [["Nd", "1a", 0, 0, 0], ["Ru", "3g", 0.5, 0, 0.5], ["B", "2c", "1/3", "2/3", 0]], "relaxed_in": "r²SCAN", "starting_structure": "a measured one from the Crystallography Open Database"}, "values": {"sites": {"Ru": {"isomer_shift_mm_per_s": -0.19, "quadrupole_coupling_mm_per_s": -0.5, "Vzz_1e21_V_per_m2": -6.47, "asymmetry": 0.96, "Vzz_axis": "at right angles to c"}}}, "ground_state": {"method": "r²SCAN", "program": "our DFT code", "energy_above_hull_meV_per_atom": 40, "magnetic_order_without_4f_moments": "none"}, "notes_on_the_results": {"notes": ["By Löwdin's projections, Ru's d orbitals hold 7.24 electrons, and dxy + dx²−y² − (dxz + dyz)/2 − dz² is +0.27, with z along the axis of Vzz. These counts move charge from anions to cations, so they compare only between sites with like neighbours, and to about 0.03 electron. A positive imbalance makes Vzz more positive, but uneven p orbitals, which aren't counted, often outweigh it."]}, "run_times": {"this_property": ["Our DFT code, r²SCAN single point with electric field gradients, 2 runs (6 atoms): 18 s (3,024 k-points) and 19 s (6,075 k-points) on 4 vCPUs (AMD EPYC).", "Our DFT code, r²SCAN single point (6 atoms, 1,296 k-points): 11 s on 4 vCPUs (AMD EPYC).", "Together these used 3.2 vCPU-minutes."]}}